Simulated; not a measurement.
{"formula": "La5RhZn4", "space_group": "P4/mmm", "property": "relaxed structure and formation energy", "method": {"name": "r²SCAN", "program": "dft", "known_error": "On alloys and other crystals with few anions or none in our tests, it missed measured formation enthalpies by 0.05 eV per atom and volumes by 1.5% on average. Its competing phases and elements may have used any of our builds. Put on one zero, their energies agreed within 0.13 meV per atom in nine of ten, but about one magnetic run in fifty ended in another state."}, "notes": ["A learned potential took the relaxation's first steps, and DFT finished it. No distortion of lower symmetry was looked for, except any that an order of spins or orbitals brings, so the crystal may be unstable against one.", "The hull is built from a list of measured and predicted phases of these elements, in the same method. Most of those were relaxed by a learned potential and then loosely by DFT, which in a few left the potential's cell as it was.", "In our tests the cohesive energies of 22 transition metals missed by 0.4 eV per atom on average, and a compound carries its elements' errors in proportion.", "The states at the Fermi level are averaged over about 0.1 eV.", "A label such as La1 counts that element's sites, in the structure's order.", "The formation energy is relative to double hcp La, fcc Rh and hcp Zn.", "Our list of phases has no other structure of this formula, so none was compared."], "values": {"formation_energy_eV_per_atom": -0.398, "energy_above_hull_meV_per_atom": 40, "cohesive_energy_eV_per_atom": 3.5, "band_gap_eV": 0.0, "states_at_fermi_level_per_eV_per_atom": 0.88, "unenhanced_sommerfeld_coefficient_mJ_per_K2_per_mol_of_atoms": 2.08, "density_g_per_cm3": 6.84, "volume_Å3_per_atom": 25.7, "magnetic_order": "none", "dimensions_of_bonding": 3, "is_polar": false, "nearest_neighbours_Å": {"La–Rh": 3.11, "La–Zn": 3.22}, "neighbours": {"La1": "8 Zn at 3.24 Å and 6 La (4 at 3.72 and 2 at 3.77 Å)", "La2": "8 Zn (4 at 3.22 and 4 at 3.24 Å) and 6 La (4 at 3.72, 1 at 3.77 and 1 at 3.84 Å)", "La3": "4 Rh at 3.11 Å, 4 Zn at 3.30 Å and 6 La (1 at 3.31, 4 at 3.72 and 1 at 3.84 Å)", "Rh": "8 La at 3.11 Å [cube]", "Zn1": "8 La at 3.24 Å", "Zn2": "8 La (4 at 3.22 and 4 at 3.30 Å)"}, "shortest_distances_of_other_pairs_Å": {"Rh–Zn": 3.64, "Rh–Rh": 3.72, "Zn–Zn": 3.72}, "lowest_mixture_of_other_formulas": [{"formula": "LaZn2", "space_group": "Imma", "share_of_atoms": 0.4, "formation_energy_eV_per_atom": -0.4, "structure_is_from": "the Materials Project"}, {"formula": "La7Rh3", "space_group": "P6_3mc", "share_of_atoms": 0.333, "formation_energy_eV_per_atom": -0.572, "structure_is_from": "the Materials Project"}, {"formula": "LaZn", "space_group": "Pm-3m", "share_of_atoms": 0.267, "formation_energy_eV_per_atom": -0.329, "structure_is_from": "the Materials Project"}], "energy_above_that_mixture_meV_per_atom": 40}, "structure": {"cell": {"a": 3.723, "c": 18.538}, "sites": [["La", "1a", 0, 0, 0], ["La", "2g", 0, 0, 0.2034], ["La", "2g", 0, 0, 0.4106], ["Rh", "1d", 0.5, 0.5, 0.5], ["Zn", "2h", 0.5, 0.5, 0.1019], ["Zn", "2h", 0.5, 0.5, 0.3035]], "relaxed_in": "r²SCAN", "before_relaxation": {"source": "a calculated one from the Alexandria database", "space_group": "P4/mmm", "cell": {"a": 3.736, "c": 18.562}, "sites": [["La", "1a", 0, 0, 0], ["La", "2g", 0, 0, 0.2032], ["La", "2g", 0, 0, 0.4104], ["Rh", "1d", 0.5, 0.5, 0.5], ["Zn", "2h", 0.5, 0.5, 0.1017], ["Zn", "2h", 0.5, 0.5, 0.3032]]}}, "notes_on_the_results": {"notes": ["No lower state came from starting with parallel or opposed spins."]}, "run_times": {"relaxation_and_ground_state": ["The learned potential PET-MAD, first guess at the structure, which DFT may not use (10 atoms): 15 s on 4 vCPUs (AMD EPYC).", "r²SCAN single point, 9 runs (10 atoms): from 12 s (128 k-points, light settings) to 26 s (128 k-points, spin-polarised, light settings) on 4 vCPUs (AMD EPYC), summing to 3.0 min.", "r²SCAN single point, 4 runs (20 atoms, spin-polarised, light settings): from 23 s (98 k-points) to 36 s (81 k-points) on 16 vCPUs (AMD EPYC), summing to 1.9 min.", "r²SCAN relaxation (10 atoms, 144 k-points, 5 steps): 31 s on 4 vCPUs (AMD EPYC).", "r²SCAN single point with band energies (10 atoms, 256 k-points, bands at 102 k-points): 15 s on 16 vCPUs (AMD EPYC).", "Together these used 50 vCPU-minutes."]}}